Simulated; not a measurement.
{"material": "amorphous Ge₁₁Se₈₁S₈", "nominal_atomic_percent": {"Ge": 11.0, "S": 8.0, "Se": 81.0}, "how_its_cells_were_made": "A learned potential (a NEP) cooled 6 melts of about 100 atoms (starting temperature 1200 K) at 0.7 K/ps, under 0.3 GPa, and another, PET-MAD, annealed them. VASP, in r²SCAN+rVV10 without spin, then relaxed each glass's atoms and volume at 0 K. The melts were cooled under a load, which was chosen to bring six trial glasses near their measured densities. So fast a quench leaves more disorder than a real glass has, and the composition may really crystallise or unmix.", "cell": "Number 1 of 6. One cell's values scatter about the glass's.", "atoms_in_the_cell": {"Ge": 11, "S": 8, "Se": 81}, "structure": {"method": "A learned potential's quench, last relaxed in r²SCAN+rVV10 by our DFT code.", "cubic_cell_side_angstrom": 14.482, "positions_angstrom": {"Ge": [[4.26, 14.24, 5.87], [13.25, 11.91, 5.57], [13.48, 12.79, 8.97], [12.18, 0.6, 0.22], [14.47, 5.46, 3.08], [0.13, 6.67, 6.52], [5.68, 0.43, 13.72], [2.21, 14.43, 8.53], [1.93, 12.03, 11.04], [11.99, 12.87, 3.09], [6.35, 5.22, 6.2]], "S": [[12.3, 10.8, 3.87], [3.47, 12.92, 7.54], [12.26, 13.93, 10.46], [3.47, 0.98, 13.85], [2.26, 14.21, 10.75], [0.38, 11.18, 9.65], [2.36, 4.04, 12.61], [13.06, 13.98, 4.71]], "Se": [[4.67, 10.13, 6.3], [4.97, 9.69, 3.93], [10.33, 5.94, 9.83], [9.28, 4.26, 11.08], [10.26, 2.26, 10.33], [5.95, 12.74, 12.79], [11.99, 11.6, 7.56], [9.47, 4.19, 5.5], [12.14, 4.08, 1.04], [10.27, 12.57, 13.05], [2.01, 7.41, 5.23], [3.07, 8.59, 10.56], [7.12, 12.76, 8.33], [6.17, 13.25, 4.85], [1.24, 5.64, 11.4], [12.18, 6.68, 11.12], [13.08, 13.03, 1.0], [12.56, 7.34, 5.54], [8.89, 11.7, 1.72], [7.44, 14.21, 10.07], [6.34, 9.73, 0.43], [3.08, 1.47, 2.8], [9.17, 4.74, 1.74], [9.69, 13.42, 3.11], [12.57, 9.9, 0.21], [10.7, 9.35, 13.36], [7.71, 10.21, 10.36], [8.47, 9.81, 3.11], [12.94, 3.27, 12.38], [11.93, 2.01, 2.13], [7.86, 8.39, 11.88], [0.9, 10.93, 5.84], [10.17, 8.24, 2.76], [2.77, 14.29, 1.05], [0.01, 4.5, 0.92], [6.35, 6.36, 2.63], [6.64, 2.07, 12.26], [7.87, 9.15, 8.28], [9.25, 1.65, 8.28], [7.69, 5.17, 8.19], [1.26, 11.9, 13.34], [6.12, 6.07, 9.71], [0.85, 7.69, 3.18], [4.0, 4.89, 13.68], [4.06, 6.98, 2.25], [5.96, 2.79, 1.66], [2.84, 2.11, 7.76], [3.23, 4.95, 1.5], [4.38, 4.63, 9.13], [13.65, 7.83, 0.4], [13.17, 3.23, 10.08], [4.05, 5.31, 6.88], [11.67, 8.95, 11.25], [0.83, 8.18, 13.23], [7.3, 3.39, 4.99], [1.16, 3.9, 4.42], [5.04, 1.66, 7.03], [5.87, 8.27, 13.09], [7.37, 4.07, 0.29], [5.69, 1.41, 10.22], [13.98, 1.35, 13.36], [7.79, 14.0, 6.36], [10.46, 12.65, 10.7], [3.91, 10.79, 10.63], [2.25, 9.88, 14.02], [5.66, 8.53, 7.65], [10.02, 0.33, 13.71], [0.19, 4.28, 6.55], [2.3, 0.18, 4.56], [6.7, 0.58, 1.36], [0.92, 4.12, 9.71], [2.35, 8.46, 8.32], [6.73, 7.15, 4.8], [9.73, 6.88, 0.88], [0.06, 7.83, 8.58], [10.54, 2.31, 6.44], [4.98, 11.61, 0.19], [14.46, 0.07, 7.74], [12.23, 5.61, 3.91], [1.42, 10.86, 3.54], [3.66, 11.58, 3.43]]}}, "density": {"method": "The volume that VASP's r²SCAN+rVV10 gave after the learned potential's quench.", "known_error": "It was about 4% under the measured density in 32 chalcogenide glasses and films.", "g_per_cm3": 4.07}, "thermal_conductivity": {"method": "Calculated by the harmonic theory of Allen and Feldman, in r²SCAN+rVV10 without spin, by our plane-wave PAW DFT code. That relaxed the cell's atoms again at its volume, to 0.003 eV/Å, and found its force constants by perturbation theory, at 300 eV and Γ. They were interpolated to 4×4×4 wavevectors, with the long-ranged forces of the Born charges. A mode's diffusivity sums its couplings to the others by the heat flux, and we gave that sum's delta function a Gaussian's standard deviation of 0.37 meV, which is four spacings of the lower half of the modes. The modes have Bose–Einstein statistics, and the structure is frozen at every temperature. Anharmonicity, the long free paths of sound waves, any electrons' heat and a film's interfaces are left out.", "known_error": "It usually reads low, and it failed its check on changes. For about 35 chalcogenide glasses and films at room temperature, it gave a median of about 0.75 of the measured value, and 0.6 to 1.15 for eight in ten. Most bulk selenides read about 0.7, as did Ge₂Sb₂Te₅, the best-measured film, while one laboratory's films and two Te-rich glasses mostly read high. It followed the changes among bulk Ge–Ga–Se glasses, but among like tellurides it did worse than assuming none. Other temperatures are unchecked, and many such glasses soften or crystallise below 600 K.", "at_300_k_w_per_m_k": 0.138, "along_x_y_and_z_at_300_k_w_per_m_k": [0.121, 0.138, 0.156], "by_temperature_w_per_m_k": {"100 K": 0.127, "150 K": 0.134, "200 K": 0.136, "250 K": 0.137, "300 K": 0.138, "400 K": 0.139, "500 K": 0.139, "600 K": 0.139}}, "dielectric_response": {"method": "Perturbation theory in r²SCAN+rVV10 by our DFT code, on one shifted k-point, with the ions' part from the harmonic modes at Γ. One soft mode can dominate that part in a cell.", "known_error": "These weren't checked against measurements, and defect levels in a quenched cell's gap can inflate them. In 99 chalcogenide cells the electronic constant was a median 6% above that of a method in VASP, and the static one 9%.", "electronic_dielectric_constant": 6.83, "static_dielectric_constant": 8.37, "mean_born_charges_e": {"Ge": 2.39, "S": -1.16, "Se": -0.21}}, "run_times": ["r²SCAN+rVV10 relaxation, perturbation theory with a field and Allen–Feldman sums in our DFT code (100 atoms): 1,202 s on 16 vCPUs (AMD EPYC)."]}